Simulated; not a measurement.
{"defect": "a dangling bond on Si, backed by three O", "passivant": "S", "place": "4.3 Å into the amorphous SiO₂ from interface 2, Si(110) under SiO₂", "stack": "SiO₂ on Si(110)", "series": ["one dangling bond's passivants (at H127, a dangling bond on Si, backed by three O) in a stack of SiO₂ on Si(110), by the passivant", "S on the dangling bonds in a stack of SiO₂ on Si(110)", "S, at the dangling bond that H127 leaves in a stack of SiO₂ on Si(110), and in stacks of the same bonding, by the channel's share of Ge"], "model": "The clean cell has 231 atoms and is 10.9 × 11.5 Å in the plane. It repeats 19 Å of Si and 12 Å of amorphous SiO₂, with no vacuum. In the plane the Si has r²SCAN's lattice constant (a = 5.444 Å). The film is one small, fully bonded network of about 2.3 g/cm³, which stands in for the glass. The channel's atoms with one, two and three bonds to O number 10, 1 and 0 at interface 1, and 10, 0 and 0 at interface 2. The cell is one of 48 networks that were annealed by switching bonds under a model of springs, with six H atoms on chosen sorts of site. The learned potential PET-MAD relaxed the lowest, and r²SCAN chose among eight for a low energy, a clean gap, a small field in the channel and a usual density. The cell was aged until 47 anneals and pushes with PET-MAD proposed nothing that r²SCAN put 0.01 eV lower. r²SCAN then relaxed its atoms and its period. A real interface has many local structures, and this is only one.", "method": "Plane-wave PAW DFT in our DFT code, with waves that fade out about a cutoff of 510 eV and end at 561, the one k-point (¼, ¼, ¼) and 0.01 eV of Gaussian smearing. The meta-GGA r²SCAN and the screened hybrid HSE06 each relaxed all the atoms, at a fixed lattice. The learned potential PET-MAD, which knows no charge, relaxed 22 starts of the bare defect and 40 with the passivant, and proposed their forms. Rough neutral single points, and then the relaxed states' orbitals, suggested which charges could be stable with the Fermi level between about -1.6 and 2.7 eV on HSE06's scale below. No charge past ±4 was tried, nor past ±2 in a cell that differs from the clean one only by an O atom or an added H. r²SCAN relaxed the likeliest forms, and any that were built by rule, with the charge +1, 0 or −1 when bare and +1, 0 or −1 with the passivant. In each charge that the passivated one held, it also relaxed any new form among the lowest two that another learned potential found from those forms and 32 or more distortions. For the passivated defect that search had two rounds, whose starts and forms are counted together, repeats included. The second had more and other distortions, and handed up to twice as many forms to r²SCAN. HSE06 relaxed the lowest of them, and further starts. Each charge's lowest state was then solved again with a free spin and a search for lower electronic states. A charge counts only if it stays at the defect, and its periodic images are removed by this study's own solution of Komsa and Pasquarello's model for layered dielectrics. The single points are only of the charges that HSE06 holds. So small a cell can't show a shallow level. A layer's band edges are calculated apart, in the same functional on a k-mesh, and lined up by the potential at its inner atoms. They are the bulk material's, and lack a thin layer's confinement, though a monolayer's are those of the lone sheet. A crystal's have r²SCAN's shift from spin–orbit coupling, which nothing else has, and a glass's lie in the tails of its bands. No energy has vibrations or temperature.", "known_errors": "Against 10 measured activation energies of H₂'s reaction with dangling bonds and of the H's loss, with zero-point terms, HSE06 was 0.35 eV off on average (16% of their size). That missed our marks, but beat predicting no change between like cases. The others' mean misses were: HISS 0.36 eV (17%), r²SCAN 0.39 eV (18%). At the Si and Ge of a channel, its barriers counted from H₂ in the gas were on average 0.33 eV too low (21%), and its energies to free an H atom 0.48 eV too high (18%). Some of the measured barriers count from H₂ dissolved in the oxide, which could move that first error by 0.1 eV (6%) either way. Those are all in Si, SiGe, SiC or SiO₂, and no other material's, passivant's or step's energy was checked. r²SCAN's anharmonic X–H stretches were on average 2.6% from 12 measured ones, some of them on free surfaces. That failed our check, as it did no better between like cases than predicting no change. Against 10 measured levels of dangling bonds at Si and SiC under SiO₂, HSE06 was 0.58 eV off on average (28% of the gap). That failed our check, as it did no better between like cases than predicting no change. On Si its +1/0 levels were on average 0.31 eV too low (28%), and its 0/−1 levels 0.13 eV too high (12%). On SiC those of a C adatom over a second-layer C, which may not be the measured centre, were 2.01 eV too high (62%). Against 46 measured levels of main-group defects in bulk crystals, placed in the middle of such stacks' channels, HSE06 gave a value for 43, and was 0.13 eV off on average (7% of the gap). That missed our marks, but beat predicting no change between like cases. Against 24 measured levels of transition metals placed likewise, HSE06 was 0.18 eV off on average (13% of the gap). That passed our check. Against 9 measured levels in insulators, which are less surely assigned, HSE06 gave a value for 7, and was 0.54 eV off on average (8% of the insulator's calculated gap), mostly too low. That missed our marks, but beat predicting no change between like cases. Against 36 measured valence offsets at insulators, HSE06 was 0.73 eV off on average (36% of their size), mostly too low. That missed our marks, but beat predicting no change between like cases. HSE06's isotropic hyperfine couplings were a median of 22% from 9 measured ones. That missed our marks, but beat predicting no change between like cases. This stack's HSE06 barrier for holes from Si into amorphous SiO₂, as a mean over its interfaces, is 0.91 eV (20%) under the median of 4 laboratories' measurements. This stack's HSE06 barrier for electrons from the valence edge of Si into amorphous SiO₂, as a mean over its interfaces, is 0.33 eV (8%) under the median of 2 laboratories' measurements. A 4×4 k-mesh moved r²SCAN's formation energies of seven defects by up to 0.03 eV (about 1%) in a stack on Si that is 12 Å wide, and a Si vacancy's by 0.18 eV (about 5%) in one of 11 Å. The search for forms had one round unless the method says two, and it can miss a lower one, above all in a glass. After one round, a harder search put some charge over 0.1 eV lower in r²SCAN in 18 of 70 random defects, by 0.55 eV on average (19% of those formation energies) and up to 1.3. After two, a third round did so in 8 of 50 others, by 0.47 eV on average (23% of those formation energies) and up to 1.0. A state with fewer than two unpaired electrons had our DFT code's light search for lower electronic states, and its standard one lowered none of 180 such states. In 139 defects, VASP's r²SCAN levels on the same structures differed by 0.02 eV on average (0.8% of the first layer's HSE06 gap). In 73 cases drawn at random, a wider search from another seed found a passivated form over 0.1 eV lower in r²SCAN for 21, by up to 3.44 eV (74% of its binding energy). In 69 cases, VASP's r²SCAN binding energy on the same structures differed by 0.03 eV on average (0.5%).", "notes": ["The stack was built round an H atom at this site, so a larger passivant may have less room than one that was there as the insulator grew.", "In each charge the search preferred forms in which the passivant stays as a cap on that atom. One with other bonds can be lower.", "Bare: The defect may have further levels in its own layer's wider gap, since a charge whose orbital lies in the bands of Si can't be kept on it here.", "Bare: At a level outside the gap of Si, one of the two charges would in time give its carrier to those bands. It stays at the defect here, since this thin cell's gap is wider or its own atoms hold it.", "With the passivant: The defect may have further levels in its own layer's wider gap, since a charge whose orbital lies in the bands of Si can't be kept on it here.", "Bare: In a separate study of the same states, a cell of twice the area moved HSE06's level +1/0 by -0.12 eV (10% of the gap). So the levels aren't converged to better than that."], "conventions": "Edges, levels and orbitals count from each functional's own valence edge of Si, where that layer comes nearest to the bare defect. A built-in field makes that edge vary with depth, which moves any energy that changes the charge. A binding energy is what it takes to remove the passivant, and a reaction energy is negative where passivation gives energy off. A solid element has its r²SCAN structure, a dense k-mesh, and no spin unless it's Cr, Mn, Fe, Co or Ni. An energy at an edge or at mid-gap has the Fermi level there in Si, and each defect in its lowest held charge. Atoms keep their numbers in the clean stack, added ones follow those, and z runs across the layers. Each near atom is at its periodic image nearest the defect, so a bond may cross the cell's edge. An IAO charge is an atom's charge in our DFT code's intrinsic atomic orbitals.", "band_edges_eV": {"HSE06": {"Si": {"valence": 0.0, "conduction": 1.13}, "amorphous SiO₂": {"valence": -3.59, "conduction": 3.88}}, "HISS": {"Si": {"valence": 0.0, "conduction": 1.41}, "amorphous SiO₂": {"valence": -4.09, "conduction": 4.46}}, "TASK": {"Si": {"valence": 0.0, "conduction": 1.0}, "amorphous SiO₂": {"valence": -3.37, "conduction": 5.13}}, "r²SCAN": {"Si": {"valence": 0.0, "conduction": 0.76}, "amorphous SiO₂": {"valence": -3.01, "conduction": 3.35}}, "G₀W₀ from HSE06, in the bulk crystal, on HSE06's scale, with no like correction to the defect's levels": {"known_error": "G₀W₀'s edges aren't shown to be better than the hybrids'. It has no vertex terms or vibrations, its gap of Si is 1.41 eV, or 26% over the 1.12 measured at room temperature, and a start from r²SCAN made seven crystals' gaps 6 to 15% narrower.", "Si": {"valence": -0.55, "conduction": 0.86}}}, "binding_energy_eV": {"against a free S atom": {"with both in charge 0": {"HSE06": 3.48, "HISS": 3.55, "r²SCAN": 3.66}, "with both in charge −1": {"HSE06": 4.83, "HISS": 5.01}, "at the valence edge": {"HSE06": 2.63, "HISS": 2.47, "r²SCAN": 3.12}, "at mid-gap": {"HSE06": 3.19, "HISS": 3.17, "r²SCAN": 3.57}, "at the conduction edge": {"HSE06": 3.94, "HISS": 4.02, "r²SCAN": 4.11}}}, "effect on the gap of Si": {"bare, it has a deep level in the gap; with the passivant, it has a deep level in the gap": ["HSE06", "HISS", "r²SCAN"], "bare, it is neutral across the gap; with the passivant, it has a deep level in the gap": ["TASK"]}, "lowest_held_charges_as_the_Fermi_level_rises_through_that_gap": {"bare": {"HSE06": ["+1", "0"], "HISS": ["+1", "0"], "TASK": ["0"], "r²SCAN": ["+1", "0"]}, "passivated": {"HSE06": ["0", "−1"], "HISS": ["0", "−1"], "TASK": ["0", "−1"], "r²SCAN": ["0", "−1"]}}, "charge_transition_levels_eV": {"bare": {"0/−1": {"HSE06": 2.01, "HISS": 2.4, "TASK": 2.06}}, "passivated": {"0/−1": {"HSE06": 0.66, "HISS": 0.94, "TASK": 0.12, "r²SCAN": 0.31}}}, "agreement_of_the_functionals": {"spread_of_the_binding_energy_at_mid-gap": "0.40 eV, or 13% of HSE06's binding energy", "all_give_the_reaction_with_the_elements_one_sign": true}, "bare_at_mid-gap_in_HSE06": [{"charge": "+1", "net_spin_moment_mu_B": 0, "atoms": [{"atom": "Si126", "bonds_angstrom": {"O208": 1.567, "O204": 1.585, "O172": 1.592, "O168": 1.815}, "bond_angles_degrees": [102.0, 105.3, 109.4, 112.0, 113.8, 114.4], "iao_charge": 1.84, "iao_charge_in_the_clean_stack": 1.58}], "new_bonds_angstrom": {"Si126–O168": 1.81}, "largest_move_of_a_host_atom_angstrom": {"within 5 Å": 1.83, "beyond": 0.72}, "included_correction_for_periodic_images_eV": 0.11}], "passivated_in_HSE06": [{"charge": "0", "net_spin_moment_mu_B": 1, "atoms": [{"atom": "S232", "bonds_angstrom": {"Si126": 2.085}, "iao_charge": -0.2}, {"atom": "Si126", "bonds_angstrom": {"O208": 1.589, "O172": 1.606, "O204": 1.627, "S232": 2.085}, "bond_angles_degrees": [106.8, 107.1, 108.6, 109.5, 111.6, 113.0], "iao_charge": 1.59, "iao_charge_in_the_clean_stack": 1.58}], "new_bonds_angstrom": {"Si126–S232": 2.08}, "largest_move_of_a_host_atom_angstrom": {"within 5 Å": 0.26, "beyond": 0.09}, "hirshfeld_spins": {"S232": 0.81}, "hyperfine_couplings_MHz": [{"atom": "S232", "isotope": "S-33", "isotropic": 14.0, "principal_values": [-71.2, -70.4, 183.5]}, {"atom": "O164", "isotope": "O-17", "isotropic": -45.7, "principal_values": [-58.4, -39.4, -39.3]}, {"atom": "Si126", "isotope": "Si-29", "isotropic": 30.3, "principal_values": [28.3, 31.0, 31.6]}, {"atom": "O172", "isotope": "O-17", "isotropic": -6.1, "principal_values": [-12.4, -3.0, -2.8]}], "localised_orbitals": [{"eV": -2.67, "spin": "up", "filling": 1.0, "share_on_the_near_atoms": 0.35, "largest_shares": {"S232": 0.26}}, {"eV": -2.65, "spin": "up", "filling": 1.0, "share_on_the_near_atoms": 0.36, "largest_shares": {"S232": 0.27}}, {"eV": -1.93, "spin": "up", "filling": 1.0, "share_on_the_near_atoms": 0.79, "largest_shares": {"S232": 0.65}}, {"eV": -1.59, "spin": "down", "filling": 1.0, "share_on_the_near_atoms": 0.93, "largest_shares": {"S232": 0.76}}, {"eV": 0.7, "spin": "down", "filling": 0.0, "share_on_the_near_atoms": 0.98, "largest_shares": {"S232": 0.77}}], "included_correction_for_periodic_images_eV": 0.0, "near_atoms_angstrom": {"S232": [-0.18, 0.97, -0.32], "Si126": [0.18, -0.97, 0.32], "O208": [-1.21, -1.71, 0.57], "O172": [0.93, -0.91, 1.74], "O204": [1.01, -1.86, -0.76], "O194": [0.37, -0.64, -2.96], "Si139": [0.61, -2.07, -2.31], "O164": [1.54, 2.61, 1.02], "Si143": [2.36, -0.96, 2.44], "Si147": [-2.56, -2.54, 0.61], "O218": [-0.67, 2.71, 2.48], "O196": [-2.84, 1.34, 2.12], "O206": [-1.35, 3.15, -1.74], "O210": [-0.8, -2.87, -2.43], "Si132": [1.04, 0.61, -3.7], "O190": [2.37, 1.05, -2.93], "O180": [-0.07, 1.79, -3.7], "O162": [-3.41, 2.47, -0.24], "Si141": [-0.6, 3.21, -3.17]}}, {"charge": "−1", "net_spin_moment_mu_B": 0, "atoms": [{"atom": "S232", "bonds_angstrom": {"Si126": 1.973}, "iao_charge": -0.76}, {"atom": "Si126", "bonds_angstrom": {"O208": 1.634, "O172": 1.645, "O204": 1.675, "S232": 1.973}, "bond_angles_degrees": [98.0, 101.9, 105.7, 115.1, 116.0, 117.7], "iao_charge": 1.44, "iao_charge_in_the_clean_stack": 1.58}], "new_bonds_angstrom": {"Si126–S232": 1.97}, "largest_move_of_a_host_atom_angstrom": {"within 5 Å": 0.71, "beyond": 0.27}, "localised_orbitals": [{"eV": -1.3, "spin": "both", "filling": 1.0, "share_on_the_near_atoms": 0.71, "largest_shares": {"S232": 0.41, "Si126": 0.13}}, {"eV": 0.78, "spin": "both", "filling": 1.0, "share_on_the_near_atoms": 0.98, "largest_shares": {"S232": 0.78}}, {"eV": 0.79, "spin": "both", "filling": 1.0, "share_on_the_near_atoms": 0.98, "largest_shares": {"S232": 0.78}}], "included_correction_for_periodic_images_eV": 0.16}], "charges_tried_and_not_held_with_the_passivant": {"HSE06": {"+1": "a hole lay in the stack's own filled states, wholly or in part"}, "r²SCAN": {"+1": "a hole lay in the stack's own filled states, wholly or in part"}}, "run_times": ["r²SCAN relaxation in our DFT code, 8 runs (230 to 231 atoms): 48 to 317 s each on 16 vCPUs (AMD EPYC).", "search of the defect's forms with the learned potential PET-MAD, 3 runs (230 to 231 atoms): 191 to 243 s each on 16 vCPUs (AMD EPYC, Intel Xeon).", "r²SCAN single point with a search for lower states in our DFT code, 5 runs (230 to 231 atoms): 91 to 881 s each on 16 vCPUs (AMD EPYC).", "r²SCAN rough single points on the proposed forms in our DFT code, 5 runs (230 to 231 atoms): 18 to 93 s each on 16 vCPUs (AMD EPYC, AMD EPYC 9755, Intel Xeon 6975P-C).", "HSE06 relaxation in our DFT code (231 atoms): 241 s on 16 vCPUs (AMD EPYC).", "HSE06 single point with a search for lower states in our DFT code, 3 runs (231 atoms): 32 to 46 s each on one H100.", "HSE06 relaxation in our DFT code, 2 runs (230 atoms): 18 to 32 s each on one H200.", "HSE06 relaxation in our DFT code, 6 runs (230 to 231 atoms): 16 to 49 s each on one H100.", "HSE06 single point with a search for lower states in our DFT code, 3 runs (230 atoms): 27 to 85 s each on one H200.", "HISS single point with a search for lower states in our DFT code, 3 runs (230 atoms): 47 to 67 s each on one H200.", "HISS single point with a search for lower states in our DFT code, 3 runs (231 atoms): 48 to 65 s each on one H100.", "TASK single point with a search for lower states in our DFT code, 4 runs (230 to 231 atoms): 84 to 429 s each on 16 vCPUs (AMD EPYC).", "r²SCAN relaxation in our DFT code, 7 runs (231 atoms): 10 to 19 s each on one H100.", "relaxations with a learned potential, and not DFT, 4 runs (231 atoms): 6 to 10 s each on one shared H100.", "r²SCAN single point with a search for lower states in our DFT code, 2 runs (231 atoms): 12 to 14 s each on one H100.", "TASK single point with a search for lower states in our DFT code, 2 runs (231 atoms): 11 to 13 s each on one H100."]}